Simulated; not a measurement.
{"material": "AgMg(110) on N-ended TaN(0001) (tungsten carbide structure)", "family": "metal films on ceramics with which they would react", "design": {"metal": "AgMg(110)", "substrate": "theta-TaN(0001):N"}, "interface": "AgMg(110) on N-ended TaN(0001) (tungsten carbide structure)", "metal_structure": "caesium chloride", "model": "A clean film on a clean face, at 0 K. It is strained to a common cell with at least six of its atoms to a layer, and never to a smaller one or a multiple of that, even where the two lattices match, so it usually meets the face at many different sites. The work of adhesion is the work to part them, or twice the metal's surface energy if that is less. The contact angle follows from it by the Young–Dupré equation.", "method": "r²SCAN+rVV10 with PAW at 450 eV, in the DFT code. The learned potential PET-MAD searched for the face's reconstruction and the film's placing, and DFT relaxed the lowest that it found, with the ceramic's lower half held and the film's outer layers rigid. There is no dipole correction. Each material's crystal and surface energy, and an insulator's band edges, were calculated once beforehand, and aren't among this design's timed runs.", "check_against_measurements": {"summary": "This method failed its check. On 45 pairs that would react, changes in the work of adhesion were 1.3 J/m² from those of liquid drops, mostly read at second hand, where 0.45 was allowed and predicting none gives 0.94. Under half of the large changes had the right sign. The drops' works were divided by 0.78, for temperature. A real drop lies on the products of its reaction, while this film lies on the unreacted crystal. The angle was not scored, and the height and any barrier are unchecked.", "properties": {}}, "warnings": ["This face's ending names its highest atoms, or an ionic crystal's highest cation, which needn't make up its whole outer plane.", "The film is perfectly ordered, and none of its elements is let gather at a face. Its contact angle is only formal."], "caution": "Some of these results are doubtful; see the notes after them.", "work_of_adhesion_J_per_m2": 2.18, "work_to_part_J_per_m2": 3.3, "work_to_part_before_sides_relax_J_per_m2": 4.78, "work_to_part_by_PET_MAD_J_per_m2": 2.76, "given_back_as_sides_relax_J_per_m2": {"film": 0.36, "ceramic": 1.13}, "contact_angle_degrees": 0, "metal_surface_energy_J_per_m2": 1.09, "ceramic_surface_energy_mean_of_both_faces_J_per_m2": 4.51, "first_layer_above_highest_ceramic_atom_angstrom": 1.57, "first_layer_to_nearest_ceramic_atom": {"Ag–Ta": {"least_angstrom": 3.44, "mean_angstrom": 3.49, "film_atoms": 5, "film_atoms_near_the_least": 5, "near_means_within_angstrom": 0.35}, "Ag–N": {"least_angstrom": 2.38, "mean_angstrom": 2.42, "film_atoms": 5, "film_atoms_near_the_least": 5, "near_means_within_angstrom": 0.35}, "Mg–Ta": {"least_angstrom": 3.0, "mean_angstrom": 3.02, "film_atoms": 5, "film_atoms_near_the_least": 5, "near_means_within_angstrom": 0.35}, "Mg–N": {"least_angstrom": 2.05, "mean_angstrom": 2.07, "film_atoms": 5, "film_atoms_near_the_least": 5, "near_means_within_angstrom": 0.35}}, "in_the_top_angstrom_of_a_cell_of_the_bare_face": "1 N", "area_angstrom2": 74.3, "film_principal_strains": [0.033, -0.0584], "angle_as_laid_between_film_shortest_in_plane_bond_and_face_shortest_repeat_degrees": 15.3, "k_mesh": [4, 3, 1], "crystals": ["TaN is indexed in P-6m2, with a = 2.930 Å, c = 2.880 Å, as DFT relaxed it. It started from the Crystallography Open Database's entry 1538016, which PET-MAD relaxed first.", "AgMg is indexed in Pm-3m, with a = 3.288 Å, as DFT relaxed it. It started from the Crystallography Open Database's entry 1509456, which PET-MAD relaxed first."], "structure_relaxed_by_PET_MAD": {"cell_angstrom": [[-7.325, 2.537, 0.0], [-0.0, -10.149, 0.0], [0.0, 0.0, 26.877]], "elements": ["Ta", "Ta", "Ta", "Ta", "Ta", "Ta", "Ta", "Ta", "Ta", "Ta", "N", "N", "N", "N", "N", "N", "N", "N", "N", "N", "Ta", "Ta", "Ta", "Ta", "Ta", "Ta", "Ta", "Ta", "Ta", "Ta", "N", "N", "N", "N", "N", "N", "N", "N", "N", "N", "Ta", "Ta", "Ta", "Ta", "Ta", "Ta", "Ta", "Ta", "Ta", "Ta", "N", "N", "N", "N", "N", "N", "N", "N", "N", "N", "Mg", "Mg", "Mg", "Mg", "Mg", "Ag", "Ag", "Ag", "Ag", "Ag", "Mg", "Mg", "Mg", "Mg", "Mg", "Ag", "Ag", "Ag", "Ag", "Ag", "Mg", "Mg", "Mg", "Mg", "Mg", "Ag", "Ag", "Ag", "Ag", "Ag", "Mg", "Mg", "Mg", "Mg", "Mg", "Ag", "Ag", "Ag", "Ag", "Ag"], "positions_angstrom": [[-1.46, -7.615, 5.5], [-4.39, -7.615, 5.5], [-7.32, -2.54, 5.5], [-2.925, -5.078, 5.5], [-5.855, -5.078, 5.5], [-1.46, -2.54, 5.5], [-4.39, -2.54, 5.5], [-7.32, 2.534, 5.5], [-2.925, -0.003, 5.5], [-5.855, -0.003, 5.5], [-4.395, -5.92, 6.962], [-0.0, -8.457, 6.962], [-2.93, -3.382, 6.962], [-5.86, -3.382, 6.962], [-1.465, -5.92, 6.962], [-4.395, -0.845, 6.962], [-0.0, -3.382, 6.962], [-2.93, -8.457, 6.962], [-5.86, 1.692, 6.962], [-1.465, -0.845, 6.962], [-1.465, -7.612, 8.377], [-4.395, -7.612, 8.377], [-0.0, -5.075, 8.377], [-2.93, -5.075, 8.377], [-5.86, -5.075, 8.377], [-1.465, -2.537, 8.377], [-4.395, -2.537, 8.377], [0.0, 0.0, 8.377], [-2.93, -0.0, 8.377], [-5.86, -0.0, 8.377], [-4.392, -5.918, 9.77], [-0.005, -8.458, 9.772], [-2.934, -3.382, 9.782], [-5.861, -3.379, 9.782], [-1.464, -5.918, 9.776], [-4.391, -0.843, 9.782], [0.003, -3.382, 9.772], [-2.933, -8.455, 9.773], [-5.862, 1.694, 9.786], [-1.461, -0.846, 9.783], [-1.488, -7.614, 11.29], [-4.411, -7.594, 11.292], [-7.31, -2.512, 11.298], [-2.912, -5.062, 11.292], [-5.86, -5.076, 11.265], [-1.474, -2.545, 11.272], [-4.409, -2.519, 11.279], [-7.332, -7.606, 11.304], [-2.914, -0.001, 11.282], [-5.85, -0.007, 11.282], [-4.394, -5.903, 12.5], [-7.326, -5.892, 12.5], [-2.947, -3.372, 12.557], [-5.861, -3.399, 12.561], [-1.457, -5.914, 12.511], [-4.373, -0.82, 12.573], [-7.325, -0.828, 12.512], [-2.945, -8.452, 12.506], [-5.869, 1.687, 12.559], [-1.459, -0.865, 12.57], [-11.714, -6.654, 13.828], [-7.335, -9.338, 13.823], [-4.387, -14.408, 13.784], [-10.218, -9.323, 13.804], [-7.362, -4.207, 13.775], [-6.182, -6.802, 14.475], [-8.971, -6.512, 14.426], [-8.619, -11.966, 14.41], [-5.613, -11.706, 14.527], [-10.524, -14.234, 14.49], [-5.134, -6.392, 16.775], [-8.089, -7.513, 16.711], [-6.834, -11.984, 16.77], [-11.127, -8.418, 16.668], [-9.644, -12.978, 16.729], [-5.939, -9.23, 16.327], [-8.956, -10.134, 16.435], [-7.42, -14.899, 16.481], [-11.898, -11.138, 16.475], [-10.365, -5.73, 16.698], [-11.859, -6.106, 19.052], [-7.465, -9.659, 19.052], [-6.0, -14.226, 19.052], [-10.394, -10.674, 19.052], [-8.93, -5.092, 19.052], [-6.732, -6.868, 19.052], [-9.662, -7.883, 19.052], [-8.197, -12.45, 19.052], [-5.267, -11.435, 19.052], [-11.127, -13.465, 19.052], [-5.267, -6.36, 21.377], [-8.197, -7.375, 21.377], [-6.732, -11.942, 21.377], [-11.127, -8.39, 21.377], [-9.662, -12.957, 21.377], [-6.0, -9.151, 21.377], [-8.93, -10.166, 21.377], [-7.465, -14.733, 21.377], [-11.859, -11.181, 21.377], [-10.394, -5.599, 21.377]]}, "structure_relaxed_by_DFT": {"cell_angstrom": [[-7.325, 2.537, 0.0], [-0.0, -10.149, 0.0], [0.0, 0.0, 26.877]], "elements": ["Ta", "Ta", "Ta", "Ta", "Ta", "Ta", "Ta", "Ta", "Ta", "Ta", "N", "N", "N", "N", "N", "N", "N", "N", "N", "N", "Ta", "Ta", "Ta", "Ta", "Ta", "Ta", "Ta", "Ta", "Ta", "Ta", "N", "N", "N", "N", "N", "N", "N", "N", "N", "N", "Ta", "Ta", "Ta", "Ta", "Ta", "Ta", "Ta", "Ta", "Ta", "Ta", "N", "N", "N", "N", "N", "N", "N", "N", "N", "N", "Mg", "Mg", "Mg", "Mg", "Mg", "Ag", "Ag", "Ag", "Ag", "Ag", "Mg", "Mg", "Mg", "Mg", "Mg", "Ag", "Ag", "Ag", "Ag", "Ag", "Mg", "Mg", "Mg", "Mg", "Mg", "Ag", "Ag", "Ag", "Ag", "Ag", "Mg", "Mg", "Mg", "Mg", "Mg", "Ag", "Ag", "Ag", "Ag", "Ag"], "positions_angstrom": [[-1.46, -7.615, 5.5], [-4.39, -7.615, 5.5], [-7.32, -2.54, 5.5], [-2.925, -5.078, 5.5], [-5.855, -5.078, 5.5], [-1.46, -2.54, 5.5], [-4.39, -2.54, 5.5], [-7.32, 2.534, 5.5], [-2.925, -0.003, 5.5], [-5.855, -0.003, 5.5], [-4.395, -5.92, 6.962], [-0.0, -8.457, 6.962], [-2.93, -3.382, 6.962], [-5.86, -3.382, 6.962], [-1.465, -5.92, 6.962], [-4.395, -0.845, 6.962], [-0.0, -3.382, 6.962], [-2.93, -8.457, 6.962], [-5.86, 1.692, 6.962], [-1.465, -0.845, 6.962], [-1.465, -7.612, 8.377], [-4.395, -7.612, 8.377], [0.0, -5.075, 8.377], [-2.93, -5.075, 8.377], [-5.86, -5.075, 8.377], [-1.465, -2.537, 8.377], [-4.395, -2.537, 8.377], [0.0, 0.0, 8.377], [-2.93, 0.0, 8.377], [-5.86, 0.0, 8.377], [-4.391, -5.921, 9.78], [-0.002, -8.461, 9.784], [-2.935, -3.383, 9.785], [-5.859, -3.38, 9.788], [-1.463, -5.919, 9.783], [-4.39, -0.845, 9.788], [0.002, -3.383, 9.78], [-2.933, -8.457, 9.782], [-5.862, 1.693, 9.791], [-1.459, -0.847, 9.786], [-1.503, -7.628, 11.29], [-4.413, -7.582, 11.282], [-7.308, -2.503, 11.285], [-2.893, -5.072, 11.276], [-5.852, -5.095, 11.273], [-1.48, -2.557, 11.262], [-4.42, -2.518, 11.273], [-7.324, -7.599, 11.286], [-2.895, -0.002, 11.272], [-5.845, -0.014, 11.273], [-4.378, -5.892, 12.498], [-7.323, -5.889, 12.502], [-2.952, -3.374, 12.551], [-5.869, -3.411, 12.56], [-1.441, -5.931, 12.499], [-4.365, -0.822, 12.559], [-7.322, -0.825, 12.495], [-2.956, -8.47, 12.501], [-5.86, 1.675, 12.557], [-1.45, -0.878, 12.556], [-11.725, -6.673, 13.808], [-7.337, -9.351, 13.8], [-4.384, -14.402, 13.773], [-10.211, -9.316, 13.792], [-7.373, -4.208, 13.766], [-6.282, -6.828, 14.478], [-9.04, -6.5, 14.448], [-8.617, -11.972, 14.403], [-5.597, -11.732, 14.516], [-10.614, -14.236, 14.498], [-5.166, -6.376, 16.754], [-8.115, -7.52, 16.708], [-6.851, -11.984, 16.753], [-11.151, -8.415, 16.646], [-9.671, -12.97, 16.712], [-5.96, -9.214, 16.343], [-8.981, -10.148, 16.442], [-7.45, -14.883, 16.504], [-11.915, -11.143, 16.49], [-10.386, -5.715, 16.713], [-11.87, -6.124, 19.025], [-7.476, -9.676, 19.025], [-6.011, -14.243, 19.025], [-10.406, -10.691, 19.025], [-8.941, -5.109, 19.025], [-6.743, -6.885, 19.025], [-9.673, -7.9, 19.025], [-8.208, -12.467, 19.025], [-5.278, -11.452, 19.025], [-11.138, -13.482, 19.025], [-5.278, -6.378, 21.349], [-8.208, -7.392, 21.349], [-6.743, -11.96, 21.349], [-11.138, -8.407, 21.349], [-9.673, -12.975, 21.349], [-6.011, -9.169, 21.349], [-8.941, -10.184, 21.349], [-7.476, -14.751, 21.349], [-11.87, -11.198, 21.349], [-10.406, -5.616, 21.349]]}, "work_of_adhesion_is_capped": "The calculated work to part is larger than the metal's own work of cohesion, so the work of adhesion is the latter. The work to part is the interface's, and a margin of under about 0.1 J/m² doesn't settle which would break first.", "notes_on_the_results": {"warnings": ["The first layer's atoms have moved sideways against one another by 1.0 Å in rms, so that layer has turned or rearranged under the rest of the film, and the results are for that structure. In PET-MAD this placing takes 2.76 J/m² to part, against a median of 2.58 for all 16.", "Relaxed from where they part, the two sides would give 3.50 J/m². The work to part is less, since a side lies lower when it's relaxed as it was first made.", "By PET-MAD's energies of known phases, these two would react, by 0.06 eV an atom. This is their contact before any new phase has grown."]}, "run_times": ["search of a film's placings with PET-MAD (100 atoms): 103 s on 16 vCPUs (AMD EPYC).", "r²SCAN+rVV10 relaxation of a slab, 5 runs (40 to 100 atoms): 37 to 483 s each on 16 vCPUs (Intel Xeon)."]}